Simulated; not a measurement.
{"formula": "Bi6UO12", "space_group": "R-3", "property": "refractive index and optical absorption", "method": {"name": "r²SCAN by independent particles, moved to HSE06's gap, without excitons, local fields, phonons or spin–orbit coupling", "program": "dft", "known_error": "In our tests on 54 crystals with direct gaps over 1.2 eV, it missed the refractive index measured below the gap by 3% on average, while Abbe numbers were about a quarter too high, and absorption near the edge was often only half the measured."}, "notes": ["The onsets share the error of HSE06's gap. In our three tests on gaps that end in an empty f level, HSE06 without spin–orbit coupling lay 0 to 1.1 eV above the measured optical gap.", "Coordinates of k are in the reciprocal axes of the conventional cell.", "The remaining notes are on the crystal's structure and ground state.", "Where empty 5f levels set the gap, that in r²SCAN can be far narrower than a hybrid functional's, and we haven't tested it against measurement.", "With spin–orbit coupling a gap in r²SCAN is usually too narrow, so it needn't be nearer the real one than the gap without."], "caution": "Some of these results are doubtful; see the notes after them.", "values": {"refractive_index_at_long_wavelengths": 2.24, "electronic_permittivity": 5.01, "refractive_index_at_589_nm": 2.31, "refractive_index_at_589_nm_by_polarisation": {"across c": 2.3, "along c": 2.33}, "birefringence_at_long_wavelengths": 0.028, "birefringence_at_589_nm": 0.031, "abbe_number": 24, "onset_of_direct_absorption_at_1_per_μm_eV": 4.15, "onset_above_band_gap_eV": 0.83, "onset_of_direct_absorption_at_10_per_μm_eV": 4.42, "direct_absorption_at_589_nm_per_μm": 0, "efficiency_of_an_ideal_solar_cell_0.5_μm_thick_by_direct_absorption_percent": 0.3}, "structure": {"cell": {"a": 10.614, "c": 9.598}, "sites": [["Bi", "18f", 0.0438, 0.2336, 0.6564], ["U", "3a", 0, 0, 0], ["O", "18f", 0.0384, 0.1773, 0.877], ["O", "18f", 0.0372, 0.1952, 0.3844]], "relaxed_in": "r²SCAN", "starting_structure": "a calculated one from the Alexandria database"}, "ground_state": {"method": "r²SCAN", "program": "dft", "energy_above_hull_meV_per_atom": 0, "magnetic_order": "none"}, "notes_on_the_results": {"notes": ["Every transition is moved up by 1.40 eV, which makes the least direct gap 3.33 eV, as in HSE06. That is also its band gap, to within 0.02 eV.", "The transition across r²SCAN's least direct gap, at the zone-boundary point k = (0.5, 0, 0.5), is forbidden or nearly so: its Kane energy 2|p|²/m is under 0.01 eV. The first transition at that point whose mean Kane energy is 1 eV or more lies 2.06 eV higher.", "Direct absorption that is under 1 per μm, but can still matter in a thick piece, begins at the least direct gap of 3.33 eV.", "Some polarisation reaches 1 per μm at 4.11 eV, and at 4.20 eV all of them do, a spread of 0.09 eV. By axis, it is first reached at 4.11 eV across c and 4.20 eV along c.", "Up to 10 eV, the mean ε₂, smoothed by 0.1 eV, has peaks of 1.8 at 4.6 eV, 6.8 at 5.7 eV, 7.9 at 6.8 eV and 7.5 at 8.0 eV.", "Local fields would lower the index and the absorption most for light polarised perpendicular to its chains. With an empty 5f shell, the real absorption can begin far under HSE06's gap. UO₃'s begins about 1 eV under it (Wei et al., Chem. Sci. 16, 6744, 2025), and uranyl salts absorb from 2.5 eV (Skrodzki et al., Sci. Rep. 8, 11629, 2018), though our HSE06 gives UO₂F₂ a gap of 5.0 eV. If p, d or f levels of Bi and uranium form a band edge, spin–orbit coupling mixes them, which can brighten a weak or forbidden transition, though not one that parity forbids, and can shrink the spread between polarisations. r²SCAN misplaces the f levels of uranium, so the transitions from or to them are unreliable.", "Spin–orbit coupling, which is left out, narrows the least direct gap by 0.26 eV, and may move the onsets by as much."]}, "run_times": {"this_property": ["HSE06 single point with band energies (19 atoms, 54 k-points, bands at 2 k-points): 2.5 min on 16 vCPUs (Intel Xeon).", "r²SCAN single point with independent-particle optics (19 atoms, 4×4×4 k-mesh, 164 bands, k·p interpolation between the k-points): 72 s on 4 vCPUs (Intel Xeon).", "r²SCAN single point with independent-particle optics (19 atoms, 4×4×4 k-mesh, 1 k-point for the optics, 41 empty bands): 30 s on 4 vCPUs (Intel Xeon).", "Together these used 48 vCPU-minutes."]}}